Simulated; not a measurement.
{"formula": "Rh5B4", "space_group": "P6_3/mmc", "property": "optical response and colour of a metal", "method": {"name": "r²SCAN", "program": "dft", "known_error": "In our tests on 21 metals, its reflectance near 633 nm missed the measured one by 4 percentage points in the median, but by 19 to 28 in copper, TiN and AuAl₂, and in an earlier test by 38 in VN."}, "notes": ["The spectrum is that of independent particles, without local fields or spin–orbit coupling. The free electrons' damping isn't calculated, but taken as 0.1 eV. The transitions between bands are smeared by 0.1 eV, and their lifetimes, which would smooth peaks and dips, are left out.", "A reflectance is a flat surface's at normal incidence, and the colour is that of its mirror reflection in daylight. They and ε are means over polarisations. The film is free-standing and has that mean ε, and the sunlight is AM1.5G. The sphere is far smaller than the wavelength, and a value for a range is a mean over photon energy. The dip is the lowest clear local minimum from 390 to 750 nm, and its place is only rough.", "The lowest plasmon is taken as the first energy at which ε₁ rises through zero with an ε₂ under 2, or under 5 if that zero is sharp. The strongest peak of energy loss can lie far higher. Over 8 eV ε₁ often grazes zero, so the plasmon can be many eV wide, and another zero could have counted. Its energy hasn't been tested against measurement."], "values": {"unscreened_plasma_energy_of_free_electrons_eV": 3.73, "least_unscreened_plasma_energy_over_polarisations_eV": 3.65, "polarisation_of_plasmon_and_onset": "none, as they are those of the mean ε", "lowest_plasmon_eV": 10.53, "interband_onset_eV": null, "reflectance_percent": {"450 nm": 44, "550 nm": 44, "633 nm": 50, "650 nm": 50}, "permittivity_at_633_nm": {"ε1": 6.3, "ε2": 16}, "dip_in_reflectance": {"wavelength_nm": 400, "reflectance_percent": 43}, "interband_ε2": {"0.5 eV": 26, "0.75 eV": 15, "1 eV": 19, "1.25 eV": 24, "1.5 eV": 24, "2 eV": 15, "3 eV": 16, "5 eV": 10}, "colour_CIELAB": {"L*": 73, "a*": 4, "b*": 1, "C*": 4}, "sunlight_absorbed_by_an_opaque_piece_percent": 49, "daylight_through_a_10_nm_film_percent": 29, "width_of_hyperbolic_range_eV": 0.0, "absorption_of_a_small_sphere_in_water_um2_per_um3": {"400 to 700 nm": 13, "700 to 1350 nm": 4.7}, "mean_interband_ε2_from_800_to_2500_nm": 20}, "structure": {"cell": {"a": 3.318, "c": 20.298}, "sites": [["Rh", "2c", "1/3", "2/3", 0.25], ["Rh", "4e", 0, 0, 0.1476], ["Rh", "4f", "1/3", "2/3", 0.0474], ["B", "4f", "1/3", "2/3", 0.5859], ["B", "4f", "1/3", "2/3", 0.6963]], "relaxed_in": "r²SCAN", "starting_structure": "a measured one from the Crystallography Open Database"}, "ground_state": {"method": "r²SCAN", "program": "dft", "energy_above_hull_meV_per_atom": 0, "magnetic_order": "none"}, "notes_on_the_results": {"notes": ["The free electrons' plasma energy is 3.73 eV (3.8 across c and 3.6 along c). The mean ε₁ first rises through zero at 0.82 eV, but with an ε₂ of 18 that is too damped to count as a plasmon. The lowest zero that is sharp, or has little loss, is the plasmon at 10.53 eV.", "Up to 8 eV, the mean ε₂ of the transitions between bands has local peaks of 26 at 1.2 eV and 20 at 3.4 eV. It is already over 1 at 0.3 eV, the lowest energy that is looked at, so no onset is given. A clear window, in which it stays under 1 just above the plasmon, is looked for only where the plasmon lies under 5 eV.", "At 633 nm, by axis, ε is 12 + 17i across c and −5.9 + 13i along c. Depending on the polarisation, it reflects 46% across c and 58% along c, a contrast of 12 points.", "The absorption of a small sphere of it in water has no strong, clear peak between 0.5 and 5 eV, but rises to 42 μm² per μm³ by 5 eV. The sphere's plasmon needs ε₁ near −3.5 and a small ε₂.", "From 3.91 eV to 6.84 eV, ε₁ is negative for one polarisation and positive for another, and that is the widest of several such stretches. But to count as hyperbolic it has to be larger in size than ε₂ in both, and no such range is 0.05 eV wide. Within that stretch it comes nearest at 6.38 eV, where ε is −2.5 + 9.1i across c and 3.0 + 11i along c."]}, "run_times": {"this_property": ["r²SCAN single point with independent-particle optics (18 atoms, 507 k-points, 115 empty bands): 60 min on 4 vCPUs (AMD EPYC)."]}}